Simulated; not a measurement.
{"formula": "MgGa2Br2Cl6", "space_group": "P-3", "property": "one free layer's structure and bands, and the energy to peel it off the crystal", "method": {"name": "r²SCAN+rVV10, with HSE06 for the gap that is marked so", "program": "dft", "known_error": "In our tests its exfoliation energies lay within the wide scatter of measurements for three crystals and 35% under the one measurement for a fourth, the gaps of 11 monolayers were on average a fifth narrower than tunnelling spectra give on a substrate (which itself narrows them), and the ionisation energies of three dichalcogenides were within 0.15 eV of the usual values on a substrate, so that with the narrow gaps their affinities came out 0.4 to 0.6 eV too large, while wide-gap BN's ionisation energy was 1.5 eV too small. Those tests were all without HSE06."}, "notes": ["The layer's values leave out spin–orbit coupling.", "The shortest contact between the crystal's layers is Br–Br.", "The layer was relaxed with about 14 Å of vacuum between its images, keeping its symmetry, and wasn't tested for distortions or unstable vibrations. Its cell is converged to about 0.3% by its stress, with any steps made between relaxations in fixed cells.", "The space group and the ground state are the bulk crystal's, as are the sizes of the errors in the later notes, though their warnings about the method hold for the layer too.", "The remaining notes are on the crystal's structure and ground state.", "The gap of a halide in r²SCAN+rVV10 is typically 25 to 35% too narrow, by our tests."], "caution": "Some of these results are doubtful; see the notes after them.", "values": {"exfoliation_energy_meV_per_Å2": 4.9, "exfoliation_energy_meV_per_atom": 15, "layer_band_gap_eV": 4.42, "layer_gap_is_direct": true, "layer_valence_top_at": "Γ", "layer_conduction_bottom_at": "Γ", "layer_band_gap_hse06_eV": 5.19, "layer_ionisation_energy_eV": 8.04, "layer_electron_affinity_eV": 3.62, "layer_magnetic_order": "none", "layer_thickness_between_outermost_nuclei_Å": 9.09, "layer_strain_when_freed_percent": -0.2, "layer_spacing_in_the_crystal_Å": 10.58, "shortest_contact_between_layers_Å": 3.86}, "structure": {"free_layer": {"layer_group_in_its_standard_setting": "p-3", "cell": {"a": 6.14, "b": 6.14, "gamma": 120.0}, "columns": ["element", "x", "y", "height_Å"], "atoms": [["Mg", 0.0, 0.0, 0.0], ["Ga", 0.3333, 0.6667, -2.293], ["Ga", 0.6667, 0.3333, 2.293], ["Br", 0.3333, 0.6667, -4.544], ["Br", 0.6667, 0.3333, 4.544], ["Cl", 0.333, 0.0033, -1.47], ["Cl", 0.6703, 0.667, -1.47], ["Cl", 0.9967, 0.3297, -1.47], ["Cl", 0.0033, 0.6703, 1.47], ["Cl", 0.3297, 0.333, 1.47], ["Cl", 0.667, 0.9967, 1.47]], "relaxed_in": "r²SCAN+rVV10"}, "bulk_crystal": {"cell": {"a": 6.152, "c": 10.577}, "sites": [["Mg", "1a", 0, 0, 0], ["Ga", "2d", "1/3", "2/3", 0.2155], ["Br", "2d", "1/3", "2/3", 0.428], ["Cl", "6g", -0.0034, 0.3295, 0.1387]], "relaxed_in": "r²SCAN+rVV10", "starting_structure": "a calculated one from the Alexandria database"}}, "ground_state": {"method": "r²SCAN+rVV10", "program": "dft", "energy_above_hull_meV_per_atom": 39, "magnetic_order": "none"}, "notes_on_the_results": {"notes": ["The exfoliation energy lies outside the usual range, so it may be wrong.", "Where the edges lie is less sure than the gap, since other valleys may come close.", "In HSE06, by the DFT code, at the same positions and without spin–orbit coupling, the layer's gap is 5.19 eV, direct or nearly so. The crystal's gap in HSE06 is 4.59 eV."]}, "run_times": {"this_property": ["r²SCAN+rVV10 single point, 7 runs (11 atoms): from 8 s to 19 s (both of those: 48 k-points) on 4 vCPUs (Intel Xeon), summing to 95 s.", "r²SCAN+rVV10 relaxation in a fixed cell, 3 runs (11 atoms, 16 k-points, cell with vacuum): from 5 s to 14 s (both of those: 5 steps) on 16 vCPUs, summing to 26 s.", "r²SCAN+rVV10 single point with band energies (11 atoms, 16 k-points, bands at 26 k-points, cell with vacuum): 10 s on 16 vCPUs (Intel Xeon).", "r²SCAN+rVV10 single point with band energies (11 atoms, 16 k-points, bands at 8 k-points, cell with vacuum): 16 s on 4 vCPUs (Intel Xeon).", "HSE06 single point with band energies, 2 runs (11 atoms, bands at 2 k-points): 26 s (18 k-points) and 32 s (9 k-points, cell with vacuum) on 16 vCPUs (Intel Xeon).", "Together these used 32 vCPU-minutes."]}}